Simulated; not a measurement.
{"formula": "MoS2", "space_group": "R3m", "property": "a calculation that gave no result", "of": {"calculation": "a search for hops corrected by DFT", "settings": {"ion": "S", "by": "interstitial", "charge": 0, "directions": 3}}, "method": {"name": "a search for hops corrected by DFT, for the crystal as relaxed in r²SCAN+rVV10", "program": "UPET 0.3.1, and the DFT code"}, "caution": "The crystal's structure or ground state is in some doubt; see the notes after the results.", "structure": {"cell": {"a": 3.175, "c": 18.585}, "sites": [["Mo", "3a", 0, 0, 0], ["S", "3a", 0, 0, 0.2497], ["S", "3a", 0, 0, 0.417]], "relaxed_in": "r²SCAN+rVV10", "starting_structure": "a measured one from the Crystallography Open Database"}, "ground_state": {"method": "r²SCAN+rVV10", "program": "dft", "energy_above_hull_meV_per_atom": 0, "magnetic_order": "none"}, "notes_on_the_results": {"notes": ["No barrier is given for interstitial S in a neutral cell in all three directions, since DFT moves the atoms at the two ends of one hop by over a third of its length in all, so one end may have slid into the other. The search ran in the learned potential PET-OMat, in a supercell of 48 atoms that repeats every 9.6 Å, with the crystal's lattice held. The supercell is neutral, but its interstitial may pass charge to the crystal's bands, and a real one may be charged. As the potential relaxes it in this supercell, without DFT, the interstitial can rest in several forms. Form A is at (0.24, 0.49, 0.16), with 1 S at 1.90 Å. Form B, which is 0.10 eV higher, is at (0.00, 0.00, 0.17), with 1 S at 1.87 Å. Form C, which is 0.15 eV higher, is a pair of S atoms 1.98 Å apart that share one S1 site. Form D, which is 0.23 eV higher, is a pair of S atoms 1.97 Å apart that share one S2 site. In r²SCAN+rVV10, form A is the lowest, and form B is 0.10 eV higher, form D is 0.53 eV higher and form C is 0.69 eV higher. Energies are counted from the interstitial's lowest form, and the potential's values, in the same supercell, are in brackets. Those, and the lengths of the hops, come from structures that the potential relaxed and DFT didn't. The interstitial's hop calculated in r²SCAN+rVV10 is one from form B to form D, in which 3 atoms move together, by 3.56, 1.42 and 1.25 Å, with its saddle at 3.84 eV (3.13). The potential's own energies, on structures that it relaxed and DFT didn't, give 3.13 eV in this supercell. Taken as they stand, DFT's give a path in all three directions at 3.84 eV. That figure fails a check, so it may be far off, and doesn't count as a value. The path also needs 2 other kinds of hop, with lower saddles, which only the potential calculated. Within one search, any second potential only recalculates the energies, with no atom moved, and its figures aren't given here.", "The remaining notes are on the crystal's structure and ground state.", "At its size, the gap in r²SCAN+rVV10 is typically 20 to 40% too narrow, by our tests, and can be under half the real one."]}, "run_times": {"this_calculation": ["The learned potential PET-MAD, relaxations and nudged elastic bands for an interstitial's hops (49 atoms, at least 5 paths, minima and saddles relaxed again with 193 atoms): 9.4 min on 16 vCPUs (Intel Xeon).", "The learned potential PET-OMat, relaxations and nudged elastic bands for an interstitial's hops (49 atoms, at least 13 paths, minima and saddles relaxed again with 193 atoms): 24 min on 16 vCPUs (Intel Xeon).", "The learned potential PET-OMat, finite-difference Hessian to precondition DFT's steps, 5 runs (49 atoms): 18 to 20 s each on 4 vCPUs (Intel Xeon), summing to 94 s.", "r²SCAN+rVV10 single point, 16 runs (49 atoms, 1 k-point, spin-polarised): 2.4 to 3.7 min each on 4 vCPUs (AMD EPYC), summing to 44 min.", "Together these used 12 vCPU-hours."]}}